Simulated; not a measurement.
{"formula": "Tb2PtAl6Si4", "space_group": "R-3m", "property": "relaxed structure and formation energy", "method": {"name": "r²SCAN", "program": "our DFT code", "known_error": "On compounds of trivalent lanthanides with 4f in the core in our tests, it missed measured volumes by 1.5% and five formation enthalpies by 0.1 eV per atom on average. Its competing phases and elements may have used one too. Put on one zero, their energies agreed within 0.13 meV per atom in nine of ten, but about one magnetic run in fifty ended in another state."}, "notes": ["A learned potential took the relaxation's first steps, and DFT finished it. No distortion of lower symmetry was looked for, except any that an order of spins or orbitals brings, so the crystal may be unstable against one.", "The values with spin–orbit coupling rest on a further run, with no atom moved. All the others leave it out. The coupling's change in the states at the Fermi level is from a coarse mesh of k-points, which in our tests left it up to 0.06 per eV per atom off.", "The hull is built from a list of measured and predicted phases of these elements, in the same method. Most of those were relaxed by a learned potential and then loosely by DFT, which in a few left the potential's cell as it was.", "The states at the Fermi level are averaged over about 0.1 eV.", "A label such as Al1 counts that element's sites, in the structure's order.", "Our list of phases has no other structure of this formula, so none was compared.", "Tb is calculated as trivalent, with its 4f electrons held in the core, so their moment and levels are left out. Its PAW file is pslibrary's, regenerated with an added f projector that was set by agreement with VASP.", "Holding 4f in the core leaves false steps in formation energy from one lanthanide to the next. The energy above the hull mostly cancels these steps. A frozen 4f shell overstates the lanthanides' contraction. In our r²SCAN tests against measured cells, insulators' volumes were typically 2% too large with Pr or Nd and 1 to 2% too small with Dy to Tm, against 0.5% too large with Y, La or Lu.", "Its values with spin–orbit coupling are our DFT code's without it, plus the changes that VASP finds in r²SCAN, since our DFT code can't add it with our PAW files that hold 4f electrons in the core."], "structure": {"cell": {"a": 4.15, "c": 50.931}, "sites": [["Tb", "6c", 0, 0, 0.4336], ["Pt", "3a", 0, 0, 0], ["Al", "6c", 0, 0, 0.0496], ["Al", "6c", 0, 0, 0.1848], ["Al", "6c", 0, 0, 0.3183], ["Si", "6c", 0, 0, 0.1352], ["Si", "6c", 0, 0, 0.2665]], "relaxed_in": "r²SCAN", "before_relaxation": {"source": "a measured one from the Crystallography Open Database", "space_group": "R-3m", "cell": {"a": 4.155, "c": 50.993}, "sites": [["Tb", "6c", 0, 0, 0.4336], ["Pt", "3a", 0, 0, 0], ["Al", "6c", 0, 0, 0.05], ["Al", "6c", 0, 0, 0.1851], ["Al", "6c", 0, 0, 0.318], ["Si", "6c", 0, 0, 0.1349], ["Si", "6c", 0, 0, 0.2663]]}}, "values": {"formation_energy_eV_per_atom": -0.587, "energy_above_hull_meV_per_atom": 0, "band_gap_eV": 0.0, "states_at_fermi_level_per_eV_per_atom": 0.21, "unenhanced_sommerfeld_coefficient_mJ_per_K2_per_mol_of_atoms": 0.5, "density_g_per_cm3": 5.16, "volume_Å3_per_atom": 19.48, "magnetic_order_without_4f_moments": "none", "formation_energy_with_spin_orbit_eV_per_atom": -0.58, "band_gap_with_spin_orbit_eV": 0.0, "states_at_fermi_level_with_spin_orbit_per_eV_per_atom": 0.22, "dimensions_of_bonding": 3, "is_polar": false, "nearest_neighbours_Å": {"Al–Si": 2.49, "Pt–Al": 2.52, "Tb–Si": 2.94}, "neighbours": {"Tb": "6 Si (3 at 2.94 and 3 at 2.98 Å) and 6 Al (3 at 3.43 and 3 at 3.52 Å)", "Pt": "8 Al at 2.52 Å [cube]", "Al1": "1 Pt at 2.52 Å, 3 Si at 2.55 Å and 3 Al at 2.97 Å", "Al2": "4 Si (3 at 2.49 and 1 at 2.53 Å), 3 Al at 3.03 Å and 3 Tb at 3.43 Å", "Al3": "3 Pt at 2.52 Å, 1 Si at 2.64 Å and 6 Al (3 at 2.85 and 3 at 2.97 Å)", "Si1": "4 Al (3 at 2.49 and 1 at 2.53 Å) and 3 Tb at 2.98 Å", "Si2": "4 Al (3 at 2.55 and 1 at 2.64 Å) and 3 Tb at 2.94 Å"}, "lowest_mixture_of_other_formulas": [{"formula": "TbAl2Si2", "space_group": "P-3m1", "share_of_atoms": 0.598, "formation_energy_eV_per_atom": -0.426, "structure_is_from": "the Materials Project"}, {"formula": "Tb4Pt9Al24", "space_group": "P-1", "share_of_atoms": 0.316, "formation_energy_eV_per_atom": -0.999, "structure_is_from": "the Materials Project"}, {"formula": "Si", "share_of_atoms": 0.068}, {"formula": "Al", "share_of_atoms": 0.017}], "energy_above_that_mixture_meV_per_atom": -16}, "measured": ["Measured at an unlisted temperature: a = 4.155 Å and c = 50.993 Å (Latturner et al., Inorganic Chemistry, 2003; COD 4312597). The relaxed volume is 0.4% smaller. In the measured cell, the relaxed fractional coordinates put every atom within 0.02 Å of its measured place.", "Measured: volume 19.55 Å³/atom (293 K, diffraction)."], "notes_on_the_results": {"notes": ["The formation energy is relative to hcp Tb (taken without spin, though weak 5d moments would lower it by about 20 meV per atom), fcc Pt, fcc Al and diamond Si.", "No moments survive from a start with parallel spins."]}, "run_times": {"relaxation_and_ground_state": ["Our DFT code, r²SCAN single point, 4 runs (13 atoms): from 6 s (361 k-points) to 9 s (49 k-points, spin-polarised) on 4 vCPUs (AMD EPYC), summing to 28 s.", "Our DFT code, r²SCAN relaxation (13 atoms, 196 k-points, 7 steps): 24 s on 4 vCPUs (Intel Xeon Platinum 8488C).", "Our DFT code, r²SCAN single point with band energies (13 atoms, 200 k-points, bands at 111 k-points): 15 s on 4 vCPUs (AMD EPYC 9R45)."]}}